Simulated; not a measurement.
{"formula": "Na2YScS4", "space_group": "P2/m", "property": "spin–orbit splittings at the band edges", "method": {"name": "r²SCAN with spin–orbit coupling", "program": "dft", "known_error": "In our tests on 11 semiconductors with no atom heavier than tellurium, r²SCAN's split-off energies were typically 5% under the measured ones (in Carrier and Wei, arXiv:cond-mat/0403409), while its gaps are usually too narrow, and its spin splittings have had only one test against measurement (Sakano et al., arXiv:1205.3005)."}, "notes": ["The bands, and so the gap, were made self-consistent with spin–orbit coupling, with no atom moved.", "The crystal has an inversion, which with time reversal keeps every level twofold, so no band's spins are split.", "Coordinates of k are in the reciprocal axes of the conventional cell.", "The remaining notes are on the crystal's structure and ground state.", "The gap in r²SCAN is typically 20 to 30% too narrow, by our tests."], "values": {"r²SCAN_gap_without_the_coupling_eV": 2.28, "r²SCAN_gap_with_the_coupling_eV": 2.25, "valence_top_at": "Γ", "conduction_bottom_at": "zone-boundary point k = (0.5, 0.5, −0.5)", "valence_spin_splitting_meV": 0, "valence_spin_splitting_coefficient_α_eV_Å": 0, "conduction_spin_splitting_meV": 0, "conduction_spin_splitting_coefficient_α_eV_Å": 0}, "structure": {"cell": {"a": 6.706, "b": 3.871, "c": 6.964, "beta": 108.71}, "sites": [["Na", "1a", 0, 0, 0], ["Na", "1e", 0.5, 0.5, 0], ["Y", "1f", 0, 0.5, 0.5], ["Sc", "1g", 0.5, 0, 0.5], ["S", "2m", 0.2534, 0, 0.7256], ["S", "2n", 0.2708, 0.5, 0.2802]], "relaxed_in": "r²SCAN", "starting_structure": "a calculated one from the Alexandria database"}, "ground_state": {"method": "r²SCAN", "program": "dft", "energy_above_hull_meV_per_atom": 13, "magnetic_order": "none"}, "notes_on_the_results": {"notes": ["Without the coupling, the valence edge at Γ has three levels within 237 meV. With it, the second pair of levels there lies 62 meV lower than the first, and the third 277 meV lower. The closest fit to one threefold level has a split-off energy of 103 meV. That doesn't count as a value, since unrelated levels can fit an energy so far under their spread by chance.", "Without the coupling, the conduction edge isn't a threefold level that lies clear of the other bands, so it gets no split-off energy."]}, "run_times": {"this_property": ["r²SCAN+SOC single point with band energies (8 atoms, 54 k-points, with a search for the band edges over many further k-points): 6 s on 16 vCPUs (Intel Xeon)."]}}